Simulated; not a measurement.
{"material": "amorphous As₅Se₈₆Te₉", "nominal_atomic_percent": {"As": 5.0, "Se": 86.0, "Te": 9.0}, "how_its_cells_were_made": "A learned potential (a NEP) cooled 6 melts of about 100 atoms (starting temperature 1200 K) at 0.7 K/ps, under 0.3 GPa, and another, PET-MAD, annealed them. VASP, in r²SCAN+rVV10 without spin, then relaxed each glass's atoms and volume at 0 K. The melts were cooled under a load, which was chosen to bring six trial glasses near their measured densities. So fast a quench leaves more disorder than a real glass has, and the composition may really crystallise or unmix.", "cell": "Number 1 of 6. One cell's values scatter about the glass's.", "atoms_in_the_cell": {"As": 4, "Se": 84, "Te": 9}, "structure": {"method": "A learned potential's quench, last relaxed in r²SCAN+rVV10 by our DFT code.", "cubic_cell_side_angstrom": 14.516, "positions_angstrom": {"As": [[9.23, 9.42, 6.22], [2.2, 8.94, 10.98], [11.25, 5.08, 8.53], [11.54, 10.73, 0.27]], "Se": [[8.8, 2.17, 5.32], [1.76, 2.92, 14.48], [12.76, 5.05, 1.2], [11.41, 4.4, 12.31], [7.65, 1.41, 11.79], [0.92, 0.39, 2.43], [14.38, 9.63, 10.69], [1.62, 5.05, 11.41], [7.02, 9.0, 5.38], [11.73, 4.76, 5.08], [14.01, 13.25, 9.45], [13.06, 10.15, 2.0], [13.37, 12.48, 2.52], [8.95, 11.79, 6.42], [14.35, 11.0, 8.78], [12.84, 5.49, 10.35], [11.04, 12.39, 11.41], [5.75, 9.12, 14.23], [13.21, 1.22, 12.16], [1.03, 8.63, 6.67], [5.94, 11.04, 4.92], [13.33, 5.54, 6.66], [13.25, 3.33, 13.2], [7.16, 6.69, 7.71], [3.92, 2.25, 13.9], [13.3, 7.95, 6.91], [1.13, 9.93, 4.68], [1.18, 13.49, 12.94], [10.96, 12.35, 7.52], [5.51, 11.9, 7.08], [1.61, 2.62, 2.29], [12.82, 7.03, 2.51], [3.97, 5.75, 6.83], [2.2, 10.12, 14.31], [8.13, 0.09, 4.69], [1.24, 12.21, 5.4], [10.59, 9.47, 4.16], [2.53, 6.72, 9.96], [9.69, 5.41, 6.0], [10.72, 7.58, 8.78], [3.68, 10.67, 7.92], [9.6, 9.13, 12.44], [10.79, 10.17, 10.67], [2.81, 13.55, 2.36], [7.96, 8.37, 1.56], [12.79, 1.02, 6.68], [8.45, 7.57, 9.42], [3.27, 13.09, 4.64], [4.84, 5.71, 13.13], [4.95, 6.3, 3.25], [1.71, 5.89, 1.75], [3.45, 13.44, 13.1], [6.39, 5.12, 11.46], [3.71, 12.46, 10.92], [11.28, 8.5, 13.97], [9.72, 7.59, 3.11], [2.57, 3.86, 6.47], [0.41, 6.67, 3.56], [11.13, 3.5, 1.95], [6.94, 3.64, 4.52], [8.85, 5.73, 14.1], [5.21, 4.03, 0.21], [4.65, 8.67, 8.61], [11.81, 12.99, 4.14], [7.38, 6.12, 1.43], [10.29, 0.06, 14.05], [12.58, 11.6, 5.98], [3.64, 7.18, 5.06], [5.87, 11.29, 0.47], [9.5, 11.14, 1.65], [12.64, 14.41, 14.02], [1.58, 8.15, 13.16], [7.33, 14.39, 0.94], [9.23, 13.15, 10.02], [5.57, 1.31, 10.75], [5.17, 2.19, 4.33], [2.35, 1.6, 10.02], [9.29, 4.23, 9.91], [9.3, 0.96, 10.11], [0.4, 11.59, 14.27], [12.05, 2.28, 8.5], [3.59, 7.3, 1.63], [0.55, 1.19, 6.5], [4.14, 2.13, 6.47]], "Te": [[5.55, 8.95, 11.3], [6.07, 11.58, 10.91], [0.12, 3.62, 9.85], [1.7, 14.28, 8.52], [7.85, 4.09, 7.87], [8.2, 12.18, 14.22], [5.1, 3.7, 9.8], [9.39, 0.28, 2.32], [9.53, 3.33, 14.42]]}}, "density": {"method": "The volume that VASP's r²SCAN+rVV10 gave after the learned potential's quench.", "known_error": "It was about 4% under the measured density in 32 chalcogenide glasses and films.", "g_per_cm3": 4.39}, "thermal_conductivity": {"method": "Calculated by the harmonic theory of Allen and Feldman, in r²SCAN+rVV10 without spin, by our plane-wave PAW DFT code. That relaxed the cell's atoms again at its volume, to 0.003 eV/Å, and found its force constants by perturbation theory, at 300 eV and Γ. They were interpolated to 4×4×4 wavevectors, with the long-ranged forces of the Born charges. A mode's diffusivity sums its couplings to the others by the heat flux, and we gave that sum's delta function a Gaussian's standard deviation of 0.34 meV, which is four spacings of the lower half of the modes. The modes have Bose–Einstein statistics, and the structure is frozen at every temperature. Anharmonicity, the long free paths of sound waves, any electrons' heat and a film's interfaces are left out.", "known_error": "It usually reads low, and it failed its check on changes. For about 35 chalcogenide glasses and films at room temperature, it gave a median of about 0.75 of the measured value, and 0.6 to 1.15 for eight in ten. Most bulk selenides read about 0.7, as did Ge₂Sb₂Te₅, the best-measured film, while one laboratory's films and two Te-rich glasses mostly read high. It followed the changes among bulk Ge–Ga–Se glasses, but among like tellurides it did worse than assuming none. Other temperatures are unchecked, and many such glasses soften or crystallise below 600 K.", "at_300_k_w_per_m_k": 0.141, "along_x_y_and_z_at_300_k_w_per_m_k": [0.141, 0.151, 0.132], "by_temperature_w_per_m_k": {"100 K": 0.131, "150 K": 0.137, "200 K": 0.14, "250 K": 0.141, "300 K": 0.141, "400 K": 0.142, "500 K": 0.142, "600 K": 0.143}}, "dielectric_response": {"method": "Perturbation theory in r²SCAN+rVV10 by our DFT code, on one shifted k-point, with the ions' part from the harmonic modes at Γ. One soft mode can dominate that part in a cell.", "known_error": "These weren't checked against measurements, and defect levels in a quenched cell's gap can inflate them. In 99 chalcogenide cells the electronic constant was a median 6% above that of a method in VASP, and the static one 9%.", "electronic_dielectric_constant": 9.42, "static_dielectric_constant": 14.1, "mean_born_charges_e": {"As": 2.12, "Se": -0.25, "Te": 1.37}}, "run_times": ["r²SCAN+rVV10 relaxation, perturbation theory with a field and Allen–Feldman sums in our DFT code (97 atoms): 1,255 s on 16 vCPUs (AMD EPYC)."]}